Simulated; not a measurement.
{"formula": "BaCaAg2Sb2", "space_group": "P-3m1", "property": "Bader charges", "method": {"name": "r²SCAN+rVV10, with Bader's analysis of the density", "program": "our DFT code", "known_error": "In our tests on over 100 crystals, our DFT code's and VASP's mean charges of an element differed by 0.01 e in the median, and by about 0.3 e at most, in perchlorates, where our DFT code's match a calculation with all the electrons."}, "notes": ["A Bader charge is not an oxidation state: in a salt it's usually smaller, and in an alloy it also counts how the atoms share the space.", "Our own script averages the atoms' charges, and gives any maximum of the density on a bond between two like atoms of a non-metal or metalloid to those atoms.", "The values leave out spin–orbit coupling."], "caution": "The crystal's structure or ground state is in some doubt; see the notes after the results.", "values": {"mean_charges_e": {"Ba": 1.32, "Ca": 1.43, "Ag": -0.37, "Sb": -1.01}, "mean_basin_volumes_Å3": {"Ba": 28.5, "Ca": 14.4, "Ag": 25.1, "Sb": 37.1}}, "structure": {"cell": {"a": 4.774, "c": 8.475}, "sites": [["Ba", "1a", 0, 0, 0], ["Ca", "1b", 0, 0, 0.5], ["Ag", "2d", "1/3", "2/3", 0.3], ["Sb", "2d", "1/3", "2/3", 0.7315]], "relaxed_in": "r²SCAN+rVV10", "starting_structure": "a calculated one from the Alexandria database"}, "ground_state": {"method": "r²SCAN+rVV10", "program": "our DFT code", "energy_above_hull_meV_per_atom": 1, "magnetic_order": "none"}, "notes_on_the_results": {"notes": ["The remaining notes are on the crystal's structure and ground state.", "In r²SCAN+rVV10, a gap as narrow as this crystal's is often half the real one, or less."]}, "run_times": {"this_property": ["Our DFT code, r²SCAN+rVV10 single point with Bader charges (6 atoms, 648 k-points): 26 s on 4 vCPUs (AMD EPYC)."]}}